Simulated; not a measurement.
{"formula": "MgPt2Zn3Si2", "space_group": "P3m1", "property": "optical response and colour of a metal", "method": {"name": "r²SCAN", "program": "dft", "known_error": "In our tests on 21 metals, its reflectance near 633 nm missed the measured one by 4 percentage points in the median, but by 19 to 28 in copper, TiN and AuAl₂, and in an earlier test by 38 in VN."}, "notes": ["The spectrum is that of independent particles, without local fields or spin–orbit coupling. The free electrons' damping isn't calculated, but taken as 0.1 eV. The transitions between bands are smeared by 0.1 eV, and their lifetimes, which would smooth peaks and dips, are left out.", "A reflectance is a flat surface's at normal incidence, and the colour is that of its mirror reflection in daylight. They and ε are means over polarisations. The film is free-standing and has that mean ε, and the sunlight is AM1.5G. The sphere is far smaller than the wavelength, and a value for a range is a mean over photon energy.", "The lowest plasmon is taken as the first energy at which ε₁ rises through zero with an ε₂ under 2, or under 5 if that zero is sharp. The strongest peak of energy loss can lie far higher. Over 8 eV ε₁ often grazes zero, so the plasmon can be many eV wide, and another zero could have counted. Its energy hasn't been tested against measurement."], "values": {"unscreened_plasma_energy_of_free_electrons_eV": 4.79, "least_unscreened_plasma_energy_over_polarisations_eV": 2.61, "polarisation_of_plasmon_and_onset": "across c", "lowest_plasmon_eV": 17.49, "interband_onset_eV": null, "reflectance_percent": {"450 nm": 54, "550 nm": 48, "633 nm": 46, "650 nm": 46}, "permittivity_at_633_nm": {"ε1": 7.3, "ε2": 15}, "interband_ε2": {"0.5 eV": 31, "0.75 eV": 19, "1 eV": 16, "1.25 eV": 13, "1.5 eV": 12, "2 eV": 14, "3 eV": 13, "5 eV": 8.9}, "colour_CIELAB": {"L*": 75, "a*": -1, "b*": -6, "C*": 6}, "sunlight_absorbed_by_an_opaque_piece_percent": 48, "daylight_through_a_10_nm_film_percent": 25, "width_of_hyperbolic_range_eV": 0.06, "absorption_of_a_small_sphere_in_water_um2_per_um3": {"400 to 700 nm": 12, "700 to 1350 nm": 5.8}, "mean_interband_ε2_from_800_to_2500_nm": 17}, "structure": {"cell": {"a": 4.187, "c": 8.114}, "sites": [["Mg", "1a", 0, 0, 0], ["Pt", "1a", 0, 0, 0.3325], ["Pt", "1b", "1/3", "2/3", 0.8271], ["Zn", "1a", 0, 0, 0.654], ["Zn", "1b", "1/3", "2/3", 0.1648], ["Zn", "1b", "1/3", "2/3", 0.5017], ["Si", "1c", "2/3", "1/3", 0.319], ["Si", "1c", "2/3", "1/3", 0.819]], "relaxed_in": "r²SCAN", "starting_structure": "a calculated one from the Open Quantum Materials Database"}, "ground_state": {"method": "r²SCAN", "program": "dft", "energy_above_hull_meV_per_atom": 62, "magnetic_order": "none"}, "notes_on_the_results": {"notes": ["The free electrons' plasma energy is 4.79 eV (5.6 across c and 2.6 along c). The plasmon is given for light polarised across c, where the crystal conducts best. That polarisation's ε₁ first rises through zero at 1.57 eV, but with an ε₂ of 16 that is too damped to count as a plasmon. The lowest zero that is sharp, or has little loss, is the plasmon at 17.49 eV.", "Up to 8 eV, the mean ε₂ of the transitions between bands has a local peak of 22 at 2.6 eV. For light polarised across c, the ε₂ of the transitions between bands is already over 1 at 0.3 eV, the lowest energy that is looked at, so no onset is given. A clear window, in which it stays under 1 just above the plasmon, is looked for only where the plasmon lies under 5 eV.", "At 633 nm, depending on the polarisation, it reflects 49% across c and 40% along c, a contrast of 10 points by the unrounded values.", "The absorption of a small sphere of it in water has no strong, clear peak between 0.5 and 5 eV, but rises to 59 μm² per μm³ by 5 eV. The sphere's plasmon needs ε₁ near −3.5 and a small ε₂.", "From 0.85 eV to 0.91 eV the crystal is hyperbolic: ε₁ is negative for one polarisation and positive for another, and in both larger in size than ε₂. The loss matters least at 0.87 eV, where ε is −30 + 26i across c and 5.9 + 5.0i along c. Its lower end is set by the positive ε₁, and just beyond it ε is 4.9 + 4.9i along c. Its upper end is set by the negative ε₁, and just beyond it ε is −25 + 25i across c."]}, "run_times": {"this_property": ["r²SCAN single point with independent-particle optics (8 atoms, 576 k-points, 95 bands, k·p interpolation between the k-points): 85 s on 4 vCPUs (AMD EPYC)."]}}